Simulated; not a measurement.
{"formula": "K2Na2P4O12·2H2O", "space_group": "P-1", "property": "orbital make-up of the electronic states", "method": {"name": "r²SCAN, with Löwdin's projections of the states", "program": "our DFT code", "known_error": "In our tests on 61 crystals, our DFT code and VASP agreed within 0.05 eV on a centre and 1 point on a share nine times in ten, but another choice of orbitals often changes a share by 10 to 60% of itself, and typically moves a centre by 0.1 eV, or by 0.3 for an early metal's d and 0.7 for a metal's p."}, "notes": ["Our DFT code projects the states on free atoms' orbitals, made orthogonal by Löwdin's method, and our own script averages over energy, so counts and shares are approximate.", "A shell's centre is the mean energy of the middle 80% of its filled states, over all its element's atoms, and its marks are the means around their 10% and 90% points. Its count includes its share of the bonds, so a formally empty shell has one too.", "What a shell has below the lowest energy that is counted, as in the 2s bands of N, O and F, is left out, so its count can be short.", "Energies are from the valence-band top, and states are counted down to −12 eV, or −17 for K 3p. A shell may have gaps between its marks, so its centre is a mean and needn't be a level. Weight in a distant band can pull a mark far out, and the centre too.", "The shares of the highest filled and the lowest empty state are means over any states that are degenerate with them. Those within 0.3 eV can differ, since a flatter band nearby can outweigh that state.", "The remaining notes are on the crystal's structure and ground state.", "The gap in r²SCAN is typically 20 to 30% too narrow, by our tests."], "caution": "Some of these results are doubtful; see the notes after them.", "values": {"filled_shells": {"K 3p": {"electrons_per_atom": 6.0, "centre_eV": -10.4, "lower_mark_eV": -10.5, "upper_mark_eV": -10.3}, "H 1s": {"electrons_per_atom": 0.4, "centre_eV": -5.67, "lower_mark_eV": -6.3, "upper_mark_eV": -3.1}, "P 3p": {"electrons_per_atom": 1.2, "centre_eV": -5.15, "lower_mark_eV": -9.4, "upper_mark_eV": -1.5}, "O 2p": {"electrons_per_atom": 5.0, "centre_eV": -2.38, "lower_mark_eV": -6.5, "upper_mark_eV": -0.3}}, "shares_within_0.3_eV_of_the_valence_band_top_percent": {"O 2p": 97, "P 3p": 1, "the rest": 2}, "shares_within_0.3_eV_of_the_conduction_band_bottom_percent": {"O 2p": 4, "H 1s": 4, "the rest": 92}, "shares_of_the_highest_filled_state_percent": {"O 2p": 98, "P 3p": 1, "the rest": 1}, "shares_of_the_lowest_empty_state_percent": {"H 1s": 4, "O 2p": 2, "the rest": 94}}, "structure": {"cell": {"a": 7.867, "b": 7.886, "c": 11.284, "alpha": 73.34, "beta": 84.43, "gamma": 90.12}, "sites": [["K", "2i", 0.161, 0.237, 0.0622], ["K", "2i", 0.275, 0.3561, 0.4368], ["Na", "2i", 0.167, 0.8527, 0.5785], ["Na", "2i", 0.3765, 0.7903, 0.0765], ["H", "2i", 0.3121, 0.9989, 0.3444], ["H", "2i", 0.4797, 0.0388, 0.3881], ["H", "2i", 0.4548, 0.7791, 0.8416], ["H", "2i", 0.488, 0.4103, 0.1187], ["P", "2i", 0.0085, 0.5266, 0.2091], ["P", "2i", 0.0531, 0.8421, 0.2913], ["P", "2i", 0.2837, 0.0673, 0.7897], ["P", "2i", 0.3547, 0.4482, 0.7126], ["O", "2i", 0.0084, 0.1273, 0.588], ["O", "2i", 0.0327, 0.6311, 0.3116], ["O", "2i", 0.0347, 0.337, 0.2724], ["O", "2i", 0.0776, 0.0782, 0.8121], ["O", "2i", 0.1071, 0.6176, 0.0884], ["O", "2i", 0.1918, 0.4431, 0.8127], ["O", "2i", 0.2259, 0.9086, 0.2292], ["O", "2i", 0.3254, 0.9282, 0.7268], ["O", "2i", 0.3339, 0.2555, 0.6885], ["O", "2i", 0.3357, 0.582, 0.5922], ["O", "2i", 0.3497, 0.0576, 0.9103], ["O", "2i", 0.3574, 0.0317, 0.4126], ["O", "2i", 0.4906, 0.3032, 0.0921], ["O", "2i", 0.4892, 0.5509, 0.223]], "relaxed_in": "r²SCAN", "starting_structure": "a measured one from the Crystallography Open Database"}, "ground_state": {"method": "r²SCAN", "program": "our DFT code", "energy_above_hull_meV_per_atom": 21, "magnetic_order": "none"}, "notes_on_the_results": {"notes": ["The highest energy at which K 3p holds most of the states is −10.34 eV, and the next band begins 0.10 eV above that.", "The rest of the states lies in shells that aren't named, such as most elements' outer s, or in no orbital, as between the atoms. At the conduction-band bottom it is so large that the named shells are a poor description. Most metals' empty p shells aren't projected on, so their neighbours' counts and shares take in part of that weight."]}, "run_times": {"this_property": ["Our DFT code, r²SCAN single point with density of states (52 atoms, 48 k-points, 336-point k-mesh for the density of states): 3.3 min on 16 vCPUs (AMD EPYC)."]}}